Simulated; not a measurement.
{"formula": "BaPt2", "space_group": "Fd-3m", "property": "pair of antisites", "of": {"defect": "Ba and Pt on each other's sites", "charge": 0}, "method": {"name": "r²SCAN supercell, relaxed in a fixed cell", "program": "dft", "known_error": "It wasn't checked against measurement; in our tests larger cells changed it by up to 0.52 eV, and may change it by more where the two atoms aren't neighbours or leave their sites."}, "notes": ["Two nearby atoms of unlike elements, from among Ba and Pt, were exchanged in a supercell of 48 atoms that repeats every 11.3 Å, and all atoms were relaxed in the fixed cell.", "The values leave out spin–orbit coupling."], "structure": {"origin_choice": 2, "cell": {"a": 7.99}, "sites": [["Ba", "8a", 0.125, 0.125, 0.125], ["Pt", "16d", 0.5, 0.5, 0.5]], "relaxed_in": "r²SCAN", "starting_structure": "a calculated one from the Materials Project"}, "values": {"energy_to_exchange_two_nearby_atoms_eV": 4.29}, "ground_state": {"method": "r²SCAN", "program": "dft", "energy_above_hull_meV_per_atom": 0, "magnetic_order": "none"}, "notes_on_the_results": {"notes": ["The pair is Ba–Pt (3.31 Å), whose exchange takes 4.29 eV.", "The mean distance to the atoms that were nearest to each site goes from 3.35 to 3.35 Å with Pt on Ba's site (5 Ba and 11 Pt, which end at 2.85 to 4.26 Å) and from 2.82 to 3.16 Å with Ba on Pt's site (6 Pt, which end at 2.84 to 3.50 Å). Those atoms are each site's nearest before the swap, and needn't be so afterwards. The distances that shorten by 0.4 Å or more, to under 3.6 Å, are 1 Ba–Pt from 3.31 to 2.85 Å, 1 Ba–Pt from 3.46 to 2.87 Å and 4 Pt–Pt from 3.31 to 2.88 Å. In all, 1 Pt and 1 Ba move by 0.7 to 1.1 Å.", "The final run's finer k-points lowered the swap's energy by 0.27 eV, which is included. One Pt lies 6.3 Å away, about as far as the supercell reaches, yet its bond to one Ba, which is 5.6 Å from the defect, goes from 3.31 to 3.44 Å. So the distortion may be that of the defect and its copies together, and a lone one's may differ. A learned potential (PET-OMat) gave DFT its first guess, and found no other low minimum by pushing the atoms around this pair, leaving aside any in which it goes back."]}, "run_times": {"this_property": ["The learned potential PET-OMat, relaxations of a supercell with an antisite pair (48 atoms, 1 defect position): 29 s on 16 vCPUs (AMD EPYC).", "r²SCAN relaxation in a fixed cell, 2 runs (48 atoms, 16 k-points): 40 s (4 steps) and 43 s (5 steps) on 16 vCPUs (AMD EPYC).", "r²SCAN single point, 3 runs (48 atoms): from 45 s (16 k-points, spin-polarised) to 2.2 min (5×5×5 k-mesh) on 16 vCPUs (AMD EPYC), summing to 3.9 min.", "r²SCAN single point, 2 runs (6 atoms): 5 s (128 k-points) and 8 s (10×10×10 k-mesh) on 4 vCPUs (AMD EPYC).", "Together these used 93 vCPU-minutes.", "Its runs, timed or not, include those on the perfect crystal."]}}